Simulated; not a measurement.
{"formula": "MoSeS", "space_group": "R3m", "property": "piezoelectric response", "method": {"name": "r²SCAN+rVV10, from the Berry phases and stresses of strained cells, the Born charges and the vibrations at Γ, at 0 K, with the response to a field in r²SCAN", "program": "dft", "known_error": "In our tests of r²SCAN on three crystals like wurtzite, d₃₃ was 2 to 20% from the measured one, and a soft crystal's coefficients, or those whose electrons' and atoms' parts largely cancel, can be much further off."}, "notes": ["The coefficients are the independent ones of one domain, in Voigt's notation, with x along a and y in the plane of a and b. e is for a held strain, and d for a free crystal."], "caution": "Some of these results are doubtful; see the notes after them.", "values": {"largest_longitudinal_e_C_per_m2": 0.54, "largest_longitudinal_d_pC_per_N": 4.2, "largest_shear_d_pC_per_N": 7.9, "size_of_hydrostatic_d_pC_per_N": 3.9, "largest_longitudinal_g_mV_m_per_N": 70.7, "largest_thickness_coupling_k2_percent": 1.3, "largest_shear_thickness_coupling_k2_percent": 2.5, "largest_clamped_film_e31f_C_per_m2": 0.68, "largest_harvesting_figure_GPa": 3.3, "e_C_per_m2": {"e15": -0.03, "e22": -0.53, "e31": -0.02, "e33": -0.19}, "d_pC_per_N": {"d15": -3.6, "d22": -3.5, "d31": 0.1, "d33": -4.2}, "elastic_constants_GPa": {"C11": 210, "C12": 53.5, "C13": 14.1, "C33": 45.5, "C44": 16.6, "C14": 4.2}}, "structure": {"cell": {"a": 3.24, "c": 19.014}, "sites": [["Mo", "3a", 0, 0, 0], ["Se", "3a", 0, 0, 0.4223], ["S", "3a", 0, 0, 0.2534]], "relaxed_in": "r²SCAN+rVV10", "starting_structure": "a calculated one from the Open Quantum Materials Database"}, "ground_state": {"method": "r²SCAN+rVV10", "program": "dft", "energy_above_hull_meV_per_atom": 7, "magnetic_order": "none"}, "notes_on_the_results": {"notes": ["The longitudinal e is largest in size along (x, y, z) = (0.00, 1.00, 0.05), at −0.54 C/m². Of that, −0.39 comes from the electrons with the atoms held, and −0.15 from the atoms' shifts, to which the vibration at 209 cm⁻¹ (58% Se, 27% S and 15% Mo, by kinetic energy) gives −0.08.", "A plate's most nearly longitudinal thickness vibration has a coupling k² of up to 1.3%, with the plate's normal along c. Along it, the static permittivity with the cell held is 6.6, and the stiffness against stretching is 46 GPa. A shear thickness vibration's k² is up to 2.5%, with the normal along a. Its motion is along (x, y, z) = (0.00, 1.00, 0.06), with an e of 0.53 C/m² in size and a stiffness at zero field of 78.3 GPa. The static permittivity along that normal is 16.0.", "In a film that its substrate holds in the plane, the transverse coefficient e₃₁,f, which is the charge on its faces for a stretch in the plane, is up to 0.68 C/m² in size, with the film's normal along (x, y, z) = (0.00, −1.00, 0.00). With that normal, e₃₁,f is −0.68 C/m² for a stretch along (x, y, z) = (1.00, 0.00, 0.00), against −0.04 for one across that. Of the −0.68, −0.46 comes from the electrons with the atoms held, and −0.22 from the atoms' shifts, to which the vibration at 209 cm⁻¹ (58% Se, 27% S and 15% Mo, by kinetic energy) gives −0.17. The harvesting figure e₃₁,f²/ε is up to 3.3 GPa, with the normal along (x, y, z) = (0.00, −1.00, 0.01), where the film's relative permittivity is 16.2.", "In size, the largest longitudinal d is 4.2 pC/N, along c. The largest voltage coefficient g of a plate with electrodes on its faces, which is d over the free crystal's permittivity, both along its normal, is 70.7 mV m/N, along c. The largest shear coefficient of any cut is 7.9 pC/N in size, with the field along a, and the shear in a plane that contains the field. The hydrostatic coefficient, which is the polarisation that an equal pressure on all sides gives, is 3.9 pC/N in size. For a field along the polar axis, in whichever sense gives the larger result, the least of the three principal strain coefficients is −0.1 pC/N. That is no further from zero than its error of 0.8 pC/N, so its sign isn't settled.", "The remaining notes are on the crystal's structure and ground state.", "At its size, the gap in r²SCAN+rVV10 is typically 20 to 40% too narrow, by our tests, and can be under half the real one."]}, "run_times": {"this_property": ["r²SCAN+rVV10 finite-difference Γ-point phonons with their ground state (3 atoms, 338 k-points): 30 s on 4 vCPUs (AMD EPYC).", "r²SCAN DFPT permittivity and Born charges with their ground state (3 atoms, 338 k-points, further k-points of its own for the field's response): 17 s on 4 vCPUs (AMD EPYC).", "r²SCAN+rVV10 single point with Berry-phase polarisation, 5 runs (3 atoms, 10×10×10 k-mesh): 20 to 37 s each on 4 vCPUs (AMD EPYC), summing to 2.7 min.", "Together these used 14 vCPU-minutes."]}}